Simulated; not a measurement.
{"formula": "Ga2S3", "space_group": "Cc", "property": "the optical frequencies, with the atoms that move in each", "method": {"name": "lattice dynamics at Γ, starting from the crystal as relaxed in RPBE", "program": "our DFT code", "run_in": "RPBE", "as_run": ["Our DFT code calculated the vibrations at Γ by perturbation theory in RPBE, for the relaxed crystal."], "in_general": "The harmonic frequencies at the zone centre of the primitive cell are calculated in the ground state's own method and magnetic order, for a metal or an insulator. They leave out the longitudinal shift, anharmonicity and the rest of the zone, so they can't show that a crystal is stable. Against 15 or more crystals' measurements, r²SCAN's and HSE06's highest frequency was typically 2 or 3% off, more if soft. Our DFT code gives the force constants, or VASP the forces on displaced atoms, from which our own scripts take them. The scripts impose the crystal's symmetry and the acoustic sum rule, and find the modes."}, "notes": ["Our DFT code calculated the vibrations at Γ by perturbation theory in RPBE, for the relaxed crystal."], "values": {"lowest_optical_vibration_at_Γ_in_cm⁻¹": 71, "highest_vibration_at_Γ_without_the_longitudinal_shift_in_cm⁻¹": 377}, "structure": {"cell": {"a": 11.729, "b": 6.69, "c": 7.22, "beta": 121.12}, "sites": [["Ga", "4a", 0, 0.0624, 0], ["Ga", "4a", 0.1599, 0.4014, 0.4885], ["S", "4a", 0.0374, 0.4055, 0.1064], ["S", "4a", 0.1952, 0.0973, 0.638], ["S", "4a", 0.3637, 0.4243, 0.1188]], "relaxed_in": "RPBE", "starting_structure": "a measured one from the Crystallography Open Database"}, "notes_on_the_results": {"notes": ["Optical vibrations at Γ in cm⁻¹, each with the element that has the largest share of its kinetic energy: 71 (53% Ga), 78 (63% Ga), 82 (66% S), 92 (64% Ga), 102 (58% S), 105 (80% Ga), 132 (50% S), 132 (50% Ga), 135 (68% Ga), 147 (56% Ga), 157 (51% Ga), 197 (84% S), 237 (65% Ga), 248 (52% Ga), 256 (51% Ga), 278 (73% S), 291 (81% S), 294 (81% S), 295 (86% S), 297 (82% S), 314 (97% S), 319 (88% S), 321 (95% S), 355 (67% S), 355 (62% S), 377 (80% S), 377 (80% S). In a polar crystal these are the transverse frequencies.", "Each element's frequency in cm⁻¹, if one of its atoms moved in every primitive cell, all in step, with the other atoms held, as a root mean square over sites and directions: Ga 191 and S 258. The root mean square of all the frequencies at Γ, with the three acoustic ones as zero, is 233 cm⁻¹."]}, "run_times": {"this_calculation": ["Our DFT code, RPBE DFPT Γ-point phonons with their ground state (10 atoms, 4×4×4 k-mesh): 14 s on 16 vCPUs (AMD EPYC)."]}}